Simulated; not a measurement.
{"step": "MoOCl4* → MoCl4* + O*", "face": "tetragonal MoSi₂(112)", "about": "Part of a network of reactions for the thermal atomic layer deposition of MoSi2 on itself. The slab was cut from the crystal at rev-vdW-DF2's lattice (a = 3.215, c = 7.867 Å), and is 8.3 Å thick, with its lowest 57% of atoms held and Si outermost. In rev-vdW-DF2 it had the lowest surface energy of 19 endings of 9 low-index faces that aren't polar, each in its smallest cell, at chemical potentials midway between those of the film's equilibria with its two neighbouring solids. In rev-vdW-DF2's tests of this slab with Cl, CO and an adatom, a finer k-mesh than the energies' moved an energy of adsorption by up to 0.02 eV (1.8%), a wider cell (where the site was the same) by 0.03 eV (2.3%), and more held layers by 0.09 eV (7.4%), where the percentages are of those energies' mean size. Its outer atoms shift off their symmetric places, in patterns that lie within 0.02 eV a cell of one another. The film is taken to be this form of the crystal, though it may grow in another, or be amorphous.", "method": "Plane-wave PAW DFT in our DFT code. rev-vdW-DF2 made the structures and vibrations, from starts that learned potentials proposed, and r²SCAN+rVV10, optB88-vdW and RPBE are single points on those structures. optB88-vdW is close kin to rev-vdW-DF2, so their agreement shows little, and RPBE has no dispersion, so it binds large fragments too weakly. A star marks what is adsorbed. Each fragment is alone in its cell on a clean face, where a film that grows is crowded and rough. Energies are electronic, with no zero-point energy unless they say so. The slab is Mo24Si60, with its lowest 48 atoms held, in a cell of 1.24 nm² by 25 Å, with a dipole correction. Its k-mesh is 2×2 shifted for structures and 3×3 for energies, which are extrapolated from a Gaussian smearing of 0.2 eV. Each energy had a search for lower electronic states. rev-vdW-DF2's also tested for a magnet, and the other methods have spin only where it found one. Wavenumbers are with the slab held still, so by the reduced mass the stretch of a bond to one of its atoms is too low, by up to about half where that atom is much the lighter. Reactants and products are each at their lowest found, and apart, from runs that aren't among those timed here. For a metal complex that any cycle doses, a whole silane, H2, O2, O3 and N2O, that is only among the forms in which it lands from the gas. Free molecules and solids were relaxed in rev-vdW-DF2 too, in cells and meshes of their own, and each method has one cutoff for them and the slab. Atoms count as bonded within 1.22 times the sum of their covalent radii plus 0.1 Å, and hollows of different stacking aren't told apart.", "search": "The learned potential PET-MAD began 18 scans and 40 guesses with the bonds half made, and refined the lowest, which it also tried at 24 other places. Another learned potential climbed from 32 copies of the lowest tops. DFT tried 2 of the lowest paths, and a lower one may exist. Moves between sites and conformers are taken to be faster than the step. One calculator jumped between all these structures, which is the likely cause of any warning on its trajectory's energy.", "known_errors": ["Against 15 barriers of small molecules on Ru, Rh, Ir and NiAl, derived from measurements (three are those of functionals that match molecular beams, one of them RPBE), the mean absolute error was 0.41 eV (46% of the mean size) in rev-vdW-DF2, 0.50 (55%) in r²SCAN+rVV10, 0.35 (39%) in optB88-vdW and 0.16 (18%) in RPBE. On average rev-vdW-DF2 put the 7 from the gas 0.56 eV (77%) too low, the 5 splittings on the surface 0.29 eV (31%) too low and the 3 recombinations 0.28 eV (22%) too high. In rev-vdW-DF2, 29 differences between them of over 0.2 eV (0.87 on average) were 58% off, and 86% had the right sign. So rev-vdW-DF2 missed our pass mark (0.2 eV and 25%, with differences under 50% off and 85% right in sign). RPBE met it. Trends between faces are barely tested. No measured case had a halogen, a precursor or a large ligand, or was on Mo or a silicide.", "In all 26 whole reactions that were checked against tabulated enthalpies (of metal halides, carbonyls and RuO₄), all four methods put the way from the gaseous precursor to the film too far uphill, by a mean 1.6 to 1.9 eV a molecule (47% to 57% of the mean size). Their spread doesn't show this error, and how it's shared among the steps is unknown.", "A random 162 steps were searched again on PET-MAD alone, about three times as hard and from another seed. In rev-vdW-DF2 its top was over 0.1 eV lower (about 14% of a typical barrier) in 24, and that much higher in 11. Only 10 of the lower ones were converged saddles that lead to the products, and those were at most 0.5 eV lower.", "As a test of the program alone, VASP made r²SCAN+rVV10 single points on the same structures for 1099 steps of smaller fragments without spin. Its barriers differed from our DFT code's by a mean 0.004 eV (0.6% of their mean size), and by at most 0.03."], "outcome": "On the lowest proposed path DFT couldn't converge this step's saddle, so the barrier is only an estimate, which may be too high or too low. The top is no stationary point: DFT relaxed it with its reacting coordinates held where PET-MAD's path was highest, and with springs on any other bond within the adsorbate that was about to part. ", "reaction_energy_eV": {"rev-vdW-DF2": -0.35, "r²SCAN+rVV10": -0.48, "optB88-vdW": -0.38, "RPBE": -0.08, "range": "0.40 eV, 124% of their mean size (0.13 eV without RPBE)", "signs": "agree"}, "in_rev-vdW-DF2": {"apart": {"MoOCl4*": "Mo to 1 Mo and 1 Si; Cl to 1 Si (×3)", "MoCl4*": "Mo to 1 Mo and 2 Si; Cl to 1 Si (×3)", "O*": "O to 1 Mo and 2 Si"}, "at_the_top": {"bonds_to_the_slab_Å": {"Mo1–Si(s)": [2.45, 2.55], "Mo1–Mo(s)": [3.17], "Cl2–Si(s)": [2.47], "Cl3–Si(s)": [2.23], "Cl5–Si(s)": [2.44], "O6–Si(s)": [1.7, 1.79], "O6–Mo(s)": [2.26]}, "own_bonds_Å": {"Mo1–Cl2": 2.47, "Mo1–Cl3": 2.67, "Mo1–Cl4": 2.37, "Mo1–Cl5": 2.49}, "bader_charge_e": -2.87, "bader_charges_e": {"Mo1": 1.01, "Cl2": -0.56, "Cl3": -0.66, "Cl4": -0.54, "Cl5": -0.56, "O6": -1.56}, "work_function_eV": {"clean": 4.58, "with_it": 5.04}, "d_band_centre_of_the_bonded_atoms_when_clean_eV": -0.28, "moment_of_the_cell_μB": 1.04, "largest_move_of_a_slab_atom_Å": 0.7, "wavenumbers_cm-1": "11 54 57 86 105 111 119 145 156 163 196 228 237 269 298 328 401 573"}}, "notes": ["Past the top further bonds part, to give MoCl2* + 2 Cl* + O*, so the path doesn't end at the equation's products, and any backward rate follows only from detailed balance."], "doubts": ["Some of these results are doubtful; see the notes after them."], "notes_on_the_results": {"doubts": ["MoOCl4* moves distant atoms of the slab by up to 0.46 Å, so its energy may include a change of the face itself.", "The top moves distant atoms of the slab by up to 0.54 Å, so its energy may include a change of the face itself.", "On PET-MAD the molecule broke as it landed in 17 of 64 tries, so it probably also has a faster way to split than this one."]}, "run_times": ["a search for a fragment's poses with the learned potential PET-MAD (90 atoms): 503 s on 16 vCPUs (AMD EPYC).", "a search for a step's saddles with the learned potential PET-MAD (90 atoms): 2,173 s on 16 vCPUs (AMD EPYC).", "rev-vdW-DF2 search for a saddle and its ends in our DFT code, with the learned potential PET-MAD choosing the steps (90 atoms): 6,274 s on 16 vCPUs (AMD EPYC).", "rev-vdW-DF2 relaxation of a slab in our DFT code (84 atoms): 23 s on 16 vCPUs (AMD EPYC).", "rev-vdW-DF2 single point on a slab in our DFT code, with a search for lower electronic states, 3 runs (84 to 90 atoms): 16 to 281 s each on 16 vCPUs (AMD EPYC).", "r²SCAN+rVV10 single point on a slab in our DFT code, with a search for lower electronic states, 2 runs (84 to 90 atoms): 92 to 517 s each on 16 vCPUs (AMD EPYC).", "optB88-vdW single point on a slab in our DFT code, with a search for lower electronic states, 2 runs (84 to 90 atoms): 29 to 512 s each on 16 vCPUs (AMD EPYC, Intel Xeon).", "RPBE single point on a slab in our DFT code, with a search for lower electronic states, 2 runs (84 to 90 atoms): 41 to 183 s each on 16 vCPUs (AMD EPYC).", "searches for saddles and their ends with a learned potential, and not DFT (90 atoms): 30 s on one shared H100.", "rev-vdW-DF2 force constants of an adsorbate by finite differences in our DFT code (90 atoms): 808 s on 16 vCPUs (AMD EPYC)."]}